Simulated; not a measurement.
{"formula": "K3LiPb3O8", "space_group": "R-3m", "property": "effective masses", "method": {"name": "r²SCAN without spin–orbit coupling or phonons, as the bare bands' conductivity masses, averaged over each edge's carriers at 300 K", "program": "The DFT code and BoltzTraP2 26.3.1", "known_error": "We have no test on bands as narrow as its holes', whose masses depend strongly on the functional, and whose real carriers often hop as small polarons, while in our tests the electrons' masses of 12 semiconductors were 8% off HSE06's."}, "notes": ["A carrier's mass is the harmonic mean over directions.", "The distance to the next band is the least at one k-point, among the states within 0.1 eV of the edge.", "Coordinates of k are in the reciprocal axes of the conventional cell.", "The remaining notes are on the crystal's structure and ground state.", "The gap in r²SCAN is typically 20 to 30% too narrow, by our tests."], "caution": "Some of these results are doubtful; see the notes after them.", "values": {"electron_mass_mₑ": 0.41, "electron_masses_by_direction_mₑ": {"in the ab plane": 0.36, "along c": 0.56}, "electron_density_of_states_mass_mₑ": 0.4, "effective_density_of_conduction_states_at_300_K_per_cm3": 6.4e+18, "conduction_bottom_at": "Γ", "distance_to_the_next_conduction_band_eV": 1.91, "hole_mass_mₑ": 11, "hole_masses_by_direction_mₑ": {"in the ab plane": 8.3, "along c": 38}, "hole_density_of_states_mass_mₑ": 20, "effective_density_of_valence_states_at_300_K_per_cm3": 2.3e+21, "valence_top_at": "Γ", "distance_to_the_next_valence_band_eV": 0.0}, "structure": {"cell": {"a": 6.62, "c": 18.562}, "sites": [["K", "9d", 0.5, 0, 0.5], ["Li", "3a", 0, 0, 0], ["Pb", "9e", 0.5, 0, 0], ["O", "6c", 0, 0, 0.266], ["O", "18h", 0.1617, 0.8383, 0.6076]], "relaxed_in": "r²SCAN", "starting_structure": "a calculated one from the Alexandria database"}, "ground_state": {"method": "r²SCAN", "program": "dft", "energy_above_hull_meV_per_atom": 27, "magnetic_order": "none"}, "notes_on_the_results": {"notes": ["Two bands meet at the valence top, to within 5 meV.", "HSE06 puts the valence top at zone-boundary point k = (0, 0, 1.5), so the holes' masses may differ from these."]}, "run_times": {"this_property": ["r²SCAN single point with band energies, 2 runs (15 atoms, 50 k-points): 11 s (bands at 22 k-points) and 23 s (bands at 32 k-points) on 4 vCPUs (Intel Xeon).", "r²SCAN single point with band energies, 4 runs (15 atoms, 50 k-points): from 12 s (bands at 93 k-points) to 22 s (bands at 320 k-points) on 16 vCPUs (Intel Xeon), summing to 76 s.", "BoltzTraP2, band interpolation and Boltzmann transport (15 atoms, 6 bands, 313 irreducible k-points): 17 s on 4 vCPUs (AMD EPYC).", "Together these used 24 vCPU-minutes."]}}